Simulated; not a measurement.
{"formula": "AgAuF4", "space_group": "I4/mcm", "property": "infrared spectrum", "method": {"name": "r²SCAN, from the harmonic vibrations at Γ and the Born charges", "program": "dft", "known_error": "In our tests of r²SCAN on 200 measured infrared and Raman lines of 41 crystals, half of the frequencies were within 1.6% and nine in ten within 7%, soft ones worst, but no intensity was compared with a measurement."}, "notes": ["By symmetry, the optical modes are 2A1g + B1g + 2B2g + 4Eg, seen in Raman spectra alone; 3A2u + 5Eu, seen in infrared spectra alone; and A1u + 2A2g + 3B1u + B2u, seen in neither.", "The lines are at their harmonic, transverse frequencies. Stability away from Γ wasn't calculated. Intensities are areas, averaged over directions and for a mole of the formula as it's written. A relative one has the largest as 100, and is null where symmetry forbids the line. Brackets give the direction of the field that is absorbed. Only the main shares of the kinetic energy are given. A line with no motion named may still stretch bonds.", "The values leave out spin–orbit coupling.", "The remaining notes are on the crystal's structure and ground state.", "r²SCAN puts Cu's and Ag's filled d levels too high, so such a compound's gap is typically 1 to 2 eV too narrow, and can close."], "caution": "Some of these results are doubtful; see the notes after them.", "values": {"infrared_active_lines": 8, "strongest_line_cm-1": 544, "its_intensity_km_per_mol": 389, "total_intensity_km_per_mol": 885, "highest_polar_longitudinal_frequency_cm-1": 592, "lines": [{"frequency_cm-1": 57, "symmetry": "B1u", "relative_intensity": null, "raman_active": false, "kinetic_energy": "Au 74%, F 26%", "motion": "shifts AuF₄ groups"}, {"frequency_cm-1": 66, "symmetry": "A2g", "relative_intensity": null, "raman_active": false, "kinetic_energy": "Ag 93%"}, {"frequency_cm-1": 80, "symmetry": "Eu (⊥ c)", "relative_intensity": 5, "raman_active": false, "kinetic_energy": "Au 62%, Ag 20%, F 19%", "motion": "shifts AuF₄ groups"}, {"frequency_cm-1": 84, "symmetry": "Eg", "relative_intensity": null, "raman_active": true, "kinetic_energy": "F 64%, Ag 36%", "motion": "turns AuF₄ groups"}, {"frequency_cm-1": 101, "symmetry": "Eu (⊥ c)", "relative_intensity": 3, "raman_active": false, "kinetic_energy": "Ag 50%, Au 48%"}, {"frequency_cm-1": 108, "symmetry": "A2u (∥ c)", "relative_intensity": 7, "raman_active": false, "kinetic_energy": "Ag 72%, Au 20%"}, {"frequency_cm-1": 110, "symmetry": "B1g", "relative_intensity": null, "raman_active": true, "kinetic_energy": "F 100%", "motion": "turns AuF₄ groups"}, {"frequency_cm-1": 111, "symmetry": "Eg", "relative_intensity": null, "raman_active": true, "kinetic_energy": "Ag 63%, F 37%"}, {"frequency_cm-1": 129, "symmetry": "Eg", "relative_intensity": null, "raman_active": true, "kinetic_energy": "F 99%", "motion": "turns AuF₄ groups"}, {"frequency_cm-1": 188, "symmetry": "A2g", "relative_intensity": null, "raman_active": false, "kinetic_energy": "F 93%", "motion": "turns AuF₄ groups"}, {"frequency_cm-1": 199, "symmetry": "B2u", "relative_intensity": null, "raman_active": false, "kinetic_energy": "F 100%", "motion": "bends AuF₄ groups"}, {"frequency_cm-1": 207, "symmetry": "B2g", "relative_intensity": null, "raman_active": true, "kinetic_energy": "F 100%", "motion": "bends AuF₄ groups"}, {"frequency_cm-1": 214, "symmetry": "A1g", "relative_intensity": null, "raman_active": true, "kinetic_energy": "F 100%", "motion": "bends AuF₄ groups"}, {"frequency_cm-1": 231, "symmetry": "A2u (∥ c)", "relative_intensity": 0, "raman_active": false, "kinetic_energy": "F 90%", "motion": "bends AuF₄ groups"}, {"frequency_cm-1": 233, "symmetry": "Eu (⊥ c)", "relative_intensity": 17, "raman_active": false, "kinetic_energy": "F 85%", "motion": "bends AuF₄ groups"}, {"frequency_cm-1": 251, "symmetry": "B1u", "relative_intensity": null, "raman_active": false, "kinetic_energy": "F 91%", "motion": "bends AuF₄ groups"}, {"frequency_cm-1": 251, "symmetry": "A1u", "relative_intensity": null, "raman_active": false, "kinetic_energy": "F 100%", "motion": "bends AuF₄ groups"}, {"frequency_cm-1": 253, "symmetry": "Eu (⊥ c)", "relative_intensity": 2, "raman_active": false, "kinetic_energy": "F 91%", "motion": "bends AuF₄ groups"}, {"frequency_cm-1": 516, "symmetry": "A1g", "relative_intensity": null, "raman_active": true, "kinetic_energy": "F 100%", "motion": "stretches Au–F symmetrically"}, {"frequency_cm-1": 520, "symmetry": "B2g", "relative_intensity": null, "raman_active": true, "kinetic_energy": "F 100%", "motion": "stretches Au–F symmetrically"}, {"frequency_cm-1": 522, "symmetry": "Eg", "relative_intensity": null, "raman_active": true, "kinetic_energy": "F 100%", "motion": "stretches Au–F antisymmetrically"}, {"frequency_cm-1": 544, "symmetry": "Eu (⊥ c)", "relative_intensity": 100, "raman_active": false, "kinetic_energy": "F 82%, Au 18%", "motion": "stretches Au–F antisymmetrically"}, {"frequency_cm-1": 546, "symmetry": "B1u", "relative_intensity": null, "raman_active": false, "kinetic_energy": "F 83%, Au 17%", "motion": "stretches Au–F antisymmetrically"}, {"frequency_cm-1": 553, "symmetry": "A2u (∥ c)", "relative_intensity": 94, "raman_active": false, "kinetic_energy": "F 82%, Au 18%", "motion": "stretches Au–F antisymmetrically"}]}, "structure": {"cell": {"a": 5.731, "c": 10.746}, "sites": [["Ag", "4a", 0, 0, 0.25], ["Au", "4d", 0, 0.5, 0], ["F", "16l", 0.1709, 0.6709, 0.1277]], "relaxed_in": "r²SCAN", "starting_structure": "a measured one from the Crystallography Open Database"}, "ground_state": {"method": "r²SCAN", "program": "dft", "energy_above_hull_meV_per_atom": 0, "magnetic_order": "none"}, "notes_on_the_results": {"notes": ["The second strongest line, at 553 cm⁻¹, is 94% as strong as the strongest, so a small error could make them change places.", "The Born charges, as means over directions and each element's atoms, are 1.29 for Ag, 2.29 for Au and −0.90 for F."]}, "run_times": {"this_property": ["r²SCAN DFPT Γ-point phonons, permittivity and Born charges with their ground state (12 atoms, 147 k-points, 147-point k-mesh for the density and further k-points of its own for the field's response): 42 s on 16 vCPUs (AMD EPYC)."]}}